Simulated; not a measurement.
{"formula": "SrTe3", "space_group": "P-42_1m", "property": "relaxed structure and formation energy", "method": {"name": "r²SCAN+rVV10", "program": "dft"}, "notes": ["A learned potential took the relaxation's first steps, and DFT finished it. No distortion of lower symmetry was looked for, except any that an order of spins or orbitals brings, so the crystal may be unstable against one.", "The values with spin–orbit coupling rest on a further run, with no atom moved. All the others leave it out.", "The hull is built from a list of measured and predicted phases of these elements, in the same method. Most of those were relaxed by a learned potential and then loosely by DFT, which in a few left the potential's cell as it was.", "A label such as Te1 counts that element's sites, in the structure's order.", "The formation energy is relative to fcc Sr (ferromagnetic in r²SCAN+rVV10, unlike the real metal; the moments lower that metal by about 8 meV per Sr atom) and trigonal Te.", "Without spin–orbit coupling, a narrow gap in r²SCAN+rVV10 of a compound of Sb, Te, Hg or Tl can be too wide as well as too narrow."], "structure": {"cell": {"a": 7.855, "c": 4.247}, "sites": [["Sr", "2a", 0, 0, 0], ["Te", "2c", 0, 0.5, 0.1134], ["Te", "4e", 0.2051, 0.7051, 0.5033]], "relaxed_in": "r²SCAN+rVV10", "before_relaxation": {"source": "a calculated one from the Alexandria database", "space_group": "P-42_1m", "cell": {"a": 7.931, "c": 4.239}, "sites": [["Sr", "2a", 0, 0, 0], ["Te", "2c", 0, 0.5, 0.0979], ["Te", "4e", 0.2028, 0.7028, 0.5127]]}}, "values": {"formation_energy_eV_per_atom": -0.948, "energy_above_hull_meV_per_atom": 72, "cohesive_energy_eV_per_atom": 3.31, "band_gap_eV": 0.85, "gap_is_direct": false, "least_direct_gap_eV": 1.15, "density_g_per_cm3": 5.96, "volume_Å3_per_atom": 32.75, "magnetic_order": "none", "formation_energy_with_spin_orbit_eV_per_atom": -0.943, "band_gap_with_spin_orbit_eV": 0.88, "least_direct_gap_with_spin_orbit_eV": 0.98, "dimensions_of_bonding": 3, "is_polar": false, "nearest_neighbours_Å": {"Te–Te": 2.82, "Sr–Te": 3.52}, "neighbours": {"Sr": "12 Te (4 at 3.52, 4 at 3.54 and 4 at 3.96 Å) [distorted SrTe₁₂ cuboctahedron]", "Te1": "2 Te at 2.82 Å (108° apart) and 4 Sr at 3.96 Å", "Te2": "1 Te at 2.82 Å and 4 Sr (2 at 3.52 and 2 at 3.54 Å)"}, "lowest_mixture_of_other_formulas": [{"formula": "SrTe", "space_group": "Fm-3m", "share_of_atoms": 0.5, "formation_energy_eV_per_atom": -2.04, "structure_is_from": "the Materials Project"}, {"formula": "Te", "share_of_atoms": 0.5}], "energy_above_that_mixture_meV_per_atom": 72}, "notes_on_the_results": {"notes": ["Through its 12 Te, Sr shares faces with 6 Sr, and corners with 12 Sr.", "Another structure of this formula, one built by analogy with a form of BaTe₃, in space group P4/mbm, lies 12 meV per atom above the crystal.", "No moments survive from a start with parallel spins.", "The band gap is indirect, from Z to a point near k = (0, 0, 0.09). The least direct gap lies at a point near k = (0, 0, 0.09). Here k is in the reciprocal axes of the conventional cell."], "on_the_method": {"known_error": "On compounds with a large volume per atom in our tests, it missed measured formation enthalpies by 0.06 eV per atom and volumes by 1.7% on average. Its competing phases and elements may have used any of our builds. Put on one zero, their energies agreed within 0.13 meV per atom in nine of ten, but about one magnetic run in fifty ended in another state."}}, "run_times": {"relaxation_and_ground_state": ["The learned potential PET-MAD, first guess at the structure, which DFT may not use (8 atoms): 11 s on 4 vCPUs (Intel Xeon).", "r²SCAN+rVV10 single point, 3 runs (8 atoms): from 8 s (48 k-points) to 14 s (160 k-points) on 4 vCPUs (AMD EPYC), summing to 36 s.", "r²SCAN+rVV10 relaxation (8 atoms, 72 k-points, 5 steps): 18 s on 4 vCPUs (AMD EPYC).", "r²SCAN+rVV10 single point with band energies (8 atoms, 80 k-points, bands at 73 k-points): 11 s on 16 vCPUs (AMD EPYC).", "r²SCAN+rVV10 single point with band energies, 2 runs (8 atoms, 80 k-points): 18 s (bands at 29 k-points) and 18 s (bands at 22 k-points) on 4 vCPUs (AMD EPYC).", "r²SCAN+rVV10+SOC single point with band energies (8 atoms, 48 k-points, bands at 13 k-points): 12 s on 16 vCPUs (AMD EPYC).", "Together these used 13 vCPU-minutes."]}}